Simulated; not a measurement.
{"formula": "Ca3Ac2UAs6", "space_group": "C2/m", "property": "electric field gradients and quadrupole couplings", "method": {"name": "r²SCAN+rVV10", "program": "dft", "known_error": "In our tests on 74 crystals, 83 quadrupole couplings of various elements lay typically 10% from the measured ones, and within 25% four times in five, though small ones can be far off."}, "notes": ["The gradients are for atoms at rest. Vzz is the tensor's principal value of largest size. A coupling is the size of eQVzz/h, for the isotope's tabulated quadrupole moment Q (Stone, IAEA, INDC(NDS)-0833, 2021). A site's number counts its element's sites in the structure's order.", "Spin–orbit coupling is left out, which can move the gradients at and beside U. In our tests it moved some heavy elements' by next to nothing, and Bi's in Bi₂Se₃ by over half.", "We haven't compared a gradient at Ac with measurement, so the known error doesn't cover it.", "The remaining notes are on the crystal's structure and ground state.", "With spin–orbit coupling a gap in r²SCAN+rVV10 is usually too narrow, so it needn't be nearer the real one than the gap without."], "caution": "Some of these results are doubtful; see the notes after them.", "structure": {"cell": {"a": 7.546, "b": 13.041, "c": 7.318, "beta": 110.37}, "sites": [["Ca", "2a", 0, 0, 0], ["Ca", "4g", 0, 0.3298, 0], ["Ac", "4h", 0, 0.1664, 0.5], ["U", "2d", 0, 0.5, 0.5], ["As", "4i", 0.2819, 0, 0.7373], ["As", "8j", 0.2326, 0.3488, 0.7445]], "relaxed_in": "r²SCAN+rVV10", "starting_structure": "a calculated one from the Alexandria database"}, "values": {"sites": {"Ca1": {"Vzz_1e21_V_per_m2": 3.06, "asymmetry": 0.27, "isotope": "43Ca", "quadrupole_coupling_size_MHz": 3.02, "highest_NQR_line_MHz": 0.643}, "Ca2": {"Vzz_1e21_V_per_m2": -1.33, "asymmetry": 0.14, "isotope": "43Ca", "quadrupole_coupling_size_MHz": 1.31, "highest_NQR_line_MHz": 0.281}, "Ac": {"Vzz_1e21_V_per_m2": 8.38, "asymmetry": 0.09}, "U": {"Vzz_1e21_V_per_m2": null}, "As1": {"Vzz_1e21_V_per_m2": -1.16, "asymmetry": 0.83, "Vzz_axis": "at 63° to its shortest bond (to U)", "isotope": "75As", "quadrupole_coupling_size_MHz": 8.75, "highest_NQR_line_MHz": 4.85}, "As2": {"Vzz_1e21_V_per_m2": 1.67, "asymmetry": 0.74, "Vzz_axis": "at 18° to its shortest bond (to U)", "isotope": "75As", "quadrupole_coupling_size_MHz": 12.5, "highest_NQR_line_MHz": 6.81}}}, "ground_state": {"method": "r²SCAN+rVV10", "program": "dft", "energy_above_hull_meV_per_atom": 84, "magnetic_order": "none"}, "notes_on_the_results": {"notes": ["In 10²¹ V/m², Vzz comes out as −4.09 (asymmetry 0.51) at U. That isn't given as a value, since the f shell may be partly filled, and this calculation can't be relied on for which of its orbitals are filled.", "By Löwdin's projections, As1's p orbital along the axis of Vzz holds 1.29 electrons, and the two across it 1.28 each on average; As2's p orbital along the axis of Vzz holds 1.27 electrons, and the two across it 1.32 each on average. These counts move charge from anions to cations, so they compare only between sites with like neighbours, and to about 0.03 electron. In our tests an imbalance of under 0.2 electron followed the gradient poorly.", "Where the asymmetry is near 1, Vzz's sign and axis say little.", "The remaining notes are on the crystal's structure and ground state.", "At its size, the gap in r²SCAN+rVV10 is typically 20 to 40% too narrow, by our tests, and can be under half the real one."]}, "run_times": {"this_property": ["r²SCAN+rVV10 single point with electric field gradients (12 atoms, 5×5×5 k-mesh): 28 s on 16 vCPUs (Intel Xeon).", "r²SCAN+rVV10 single point (12 atoms, 5×5×5 k-mesh): 39 s on 16 vCPUs (Intel Xeon).", "Together these used 18 vCPU-minutes."]}}